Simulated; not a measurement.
{"defect": "a dangling bond on Si, backed by two N and one O", "passivant": "OH", "place": "1.9 Å into the amorphous Si₄O₅N₂ from interface 1, Si(001) under Si₄O₅N₂", "stack": "Si₄O₅N₂ on Si(001)", "series": ["one dangling bond's passivants (at H150, a dangling bond on Si, backed by two N and one O) in a stack of Si₄O₅N₂ on Si(001), by the passivant", "OH on the dangling bonds in a stack of Si₄O₅N₂ on Si(001)"], "model": "The clean cell has 236 atoms and is 11.5 × 11.5 Å in the plane. It repeats 18 Å of Si and 11 Å of amorphous Si₄O₅N₂, with no vacuum. In the plane the Si has r²SCAN's lattice constant (a = 5.444 Å). The film is one small, fully bonded network of about 2.4 g/cm³, which stands in for the glass. The channel's atoms with one, two and three bonds to O or N number 4, 4 and 1 at interface 1, and 4, 5 and 3 at interface 2. The cell is one of 48 networks that were annealed by switching bonds under a model of springs, with six H atoms on chosen sorts of site. The learned potential PET-MAD relaxed the lowest, and r²SCAN chose among eight for a low energy, a clean gap, a small field in the channel and a usual density. The cell was aged until 47 anneals and pushes with PET-MAD proposed nothing that r²SCAN put 0.01 eV lower. r²SCAN then relaxed its atoms and its period. A real interface has many local structures, and this is only one.", "method": "Plane-wave PAW DFT in our DFT code, with waves that fade out about a cutoff of 510 eV and end at 561, the one k-point (¼, ¼, ¼) and 0.01 eV of Gaussian smearing. The meta-GGA r²SCAN and the screened hybrid HSE06 each relaxed all the atoms, at a fixed lattice. The learned potential PET-MAD, which knows no charge, relaxed 12 starts of the bare defect and 50 with the passivant, and proposed their forms. Rough neutral single points, and then the relaxed states' orbitals, suggested which charges could be stable with the Fermi level between about -1.6 and 2.7 eV on HSE06's scale below. No charge past ±4 was tried, nor past ±2 in a cell that differs from the clean one only by an O atom or an added H. r²SCAN relaxed the likeliest forms, and any that were built by rule, with the charge +1, 0 or −1 when bare and 0 with the passivant. In each charge that the passivated one held, it also relaxed any new form among the lowest two that another learned potential found from those forms and 32 or more distortions. For the passivated defect that search had two rounds, whose starts and forms are counted together, repeats included. The second had more and other distortions, and handed up to twice as many forms to r²SCAN. HSE06 relaxed the lowest of them, and further starts. Each charge's lowest state was then solved again with a free spin and a search for lower electronic states. A charge counts only if it stays at the defect, and its periodic images are removed by this study's own solution of Komsa and Pasquarello's model for layered dielectrics. The single points are only of the charges that HSE06 holds. So small a cell can't show a shallow level. A layer's band edges are calculated apart, in the same functional on a k-mesh, and lined up by the potential at its inner atoms. They are the bulk material's, and lack a thin layer's confinement, though a monolayer's are those of the lone sheet. A crystal's have r²SCAN's shift from spin–orbit coupling, which nothing else has, and a glass's lie in the tails of its bands. No energy has vibrations or temperature.", "known_errors": "Against 10 measured activation energies of H₂'s reaction with dangling bonds and of the H's loss, with zero-point terms, HSE06 was 0.35 eV off on average (16% of their size). That missed our marks, but beat predicting no change between like cases. The others' mean misses were: HISS 0.36 eV (17%), r²SCAN 0.39 eV (18%). At the Si and Ge of a channel, its barriers counted from H₂ in the gas were on average 0.33 eV too low (21%), and its energies to free an H atom 0.48 eV too high (18%). Some of the measured barriers count from H₂ dissolved in the oxide, which could move that first error by 0.1 eV (6%) either way. Those are all in Si, SiGe, SiC or SiO₂, and no other material's, passivant's or step's energy was checked. r²SCAN's anharmonic X–H stretches were on average 2.6% from 12 measured ones, some of them on free surfaces. That failed our check, as it did no better between like cases than predicting no change. Against 10 measured levels of dangling bonds at Si and SiC under SiO₂, HSE06 was 0.58 eV off on average (28% of the gap). That failed our check, as it did no better between like cases than predicting no change. On Si its +1/0 levels were on average 0.31 eV too low (28%), and its 0/−1 levels 0.13 eV too high (12%). On SiC those of a C adatom over a second-layer C, which may not be the measured centre, were 2.01 eV too high (62%). Against 46 measured levels of main-group defects in bulk crystals, placed in the middle of such stacks' channels, HSE06 gave a value for 43, and was 0.13 eV off on average (7% of the gap). That missed our marks, but beat predicting no change between like cases. Against 24 measured levels of transition metals placed likewise, HSE06 was 0.18 eV off on average (13% of the gap). That passed our check. Against 9 measured levels in insulators, which are less surely assigned, HSE06 gave a value for 7, and was 0.54 eV off on average (8% of the insulator's calculated gap), mostly too low. That missed our marks, but beat predicting no change between like cases. Against 36 measured valence offsets at insulators, HSE06 was 0.73 eV off on average (36% of their size), mostly too low. That missed our marks, but beat predicting no change between like cases. HSE06's isotropic hyperfine couplings were a median of 22% from 9 measured ones. That missed our marks, but beat predicting no change between like cases. A 4×4 k-mesh moved r²SCAN's formation energies of seven defects by up to 0.03 eV (about 1%) in a stack on Si that is 12 Å wide, and a Si vacancy's by 0.18 eV (about 5%) in one of 11 Å. The search for forms had one round unless the method says two, and it can miss a lower one, above all in a glass. After one round, a harder search put some charge over 0.1 eV lower in r²SCAN in 18 of 70 random defects, by 0.55 eV on average (19% of those formation energies) and up to 1.3. After two, a third round did so in 8 of 50 others, by 0.47 eV on average (23% of those formation energies) and up to 1.0. A state with fewer than two unpaired electrons had our DFT code's light search for lower electronic states, and its standard one lowered none of 180 such states. In 139 defects, VASP's r²SCAN levels on the same structures differed by 0.02 eV on average (0.8% of the first layer's HSE06 gap). In 73 cases drawn at random, a wider search from another seed found a passivated form over 0.1 eV lower in r²SCAN for 21, by up to 3.44 eV (74% of its binding energy). In 69 cases, VASP's r²SCAN binding energy on the same structures differed by 0.03 eV on average (0.5%).", "notes": ["The stack was built round an H atom at this site, so a larger passivant may have less room than one that was there as the insulator grew.", "In each charge the search preferred forms in which the passivant stays as a cap on that atom. One with other bonds can be lower.", "Bare: The defect may have further levels in its own layer's wider gap, since a charge whose orbital lies in the bands of Si can't be kept on it here.", "Bare: At a level outside the gap of Si, one of the two charges would in time give its carrier to those bands. It stays at the defect here, since this thin cell's gap is wider or its own atoms hold it.", "With the passivant: No other charge was run, as no form had an orbital at the defect that could take one in that range. This cell can't show a shallow level.", "With the passivant: The defect may have further levels in its own layer's wider gap, since a charge whose orbital lies in the bands of Si can't be kept on it here."], "conventions": "Edges, levels and orbitals count from each functional's own valence edge of Si, where that layer comes nearest to the bare defect. A built-in field makes that edge vary with depth, which moves any energy that changes the charge. A binding energy is what it takes to remove the passivant, and a reaction energy is negative where passivation gives energy off. An energy at an edge or at mid-gap has the Fermi level there in Si, and each defect in its lowest held charge. Atoms keep their numbers in the clean stack, added ones follow those, and z runs across the layers. Each near atom is at its periodic image nearest the defect, so a bond may cross the cell's edge. An IAO charge is an atom's charge in our DFT code's intrinsic atomic orbitals.", "band_edges_eV": {"HSE06": {"Si": {"valence": 0.0, "conduction": 1.13}, "amorphous Si₄O₅N₂": {"valence": -2.43, "conduction": 3.57}}, "HISS": {"Si": {"valence": 0.0, "conduction": 1.41}, "amorphous Si₄O₅N₂": {"valence": -2.76, "conduction": 4.1}}, "TASK": {"Si": {"valence": 0.0, "conduction": 1.0}, "amorphous Si₄O₅N₂": {"valence": -2.32, "conduction": 4.3}}, "r²SCAN": {"Si": {"valence": 0.0, "conduction": 0.76}, "amorphous Si₄O₅N₂": {"valence": -2.04, "conduction": 3.0}}, "G₀W₀ from HSE06, in the bulk crystal, on HSE06's scale, with no like correction to the defect's levels": {"known_error": "G₀W₀'s edges aren't shown to be better than the hybrids'. It has no vertex terms or vibrations, its gap of Si is 1.41 eV, or 26% over the 1.12 measured at room temperature, and a start from r²SCAN made seven crystals' gaps 6 to 15% narrower.", "Si": {"valence": -0.55, "conduction": 0.86}}}, "binding_energy_eV": {"against a free OH radical": {"with both in charge 0": {"HSE06": 5.58, "HISS": 5.73, "r²SCAN": 5.66}, "at the valence edge": {"HSE06": 4.45, "HISS": 4.44, "r²SCAN": 4.97}, "at mid-gap": {"HSE06": 5.01, "HISS": 5.15, "r²SCAN": 5.35}, "at the conduction edge": {"HSE06": 5.58, "HISS": 5.73, "r²SCAN": 5.66}}}, "reaction_energy_at_mid-gap_eV": {"exchanging atoms with O₂ molecules and H₂ molecules": {"HSE06": -4.62, "HISS": -4.92, "r²SCAN": -4.9}, "from H₂O, giving off 1/2 H₂": {"HSE06": -2.01, "HISS": -2.16, "r²SCAN": -2.42}}, "effect on the gap of Si": {"bare, it has the charge +1 across the gap, as a fixed charge or an ionised donor; with the passivant, it is neutral across the gap": ["HSE06"], "bare, it has a deep level in the gap; with the passivant, it is neutral across the gap": ["HISS", "r²SCAN"]}, "lowest_held_charges_as_the_Fermi_level_rises_through_that_gap": {"bare": {"HSE06": ["+1"], "HISS": ["+1", "0"], "TASK": ["+1", "0"], "r²SCAN": ["+1", "0"]}, "passivated": {"HSE06": ["0"], "HISS": ["0"], "r²SCAN": ["0"]}}, "charge_transition_levels_eV": {"bare": {"+1/0": {"HSE06": 1.13, "HISS": 1.29, "TASK": 0.68, "r²SCAN": 0.69}, "0/−1": {"HSE06": 1.59, "HISS": 1.98, "TASK": 1.59, "r²SCAN": 1.36}}, "passivated": "No deep level was found."}, "agreement_of_the_functionals": {"spread_of_the_binding_energy_at_mid-gap": "0.34 eV, or 7% of HSE06's binding energy", "all_give_the_reaction_with_the_elements_one_sign": true, "all_give_one_effect_on_the_gap": false}, "bare_at_mid-gap_in_HSE06": [{"charge": "+1", "net_spin_moment_mu_B": 0, "atoms": [{"atom": "Si149", "bonds_angstrom": {"O197": 1.597, "N126": 1.69, "N128": 1.751, "N131": 1.891}, "bond_angles_degrees": [86.8, 87.5, 114.0, 119.5, 120.1, 120.6], "iao_charge": 1.62, "iao_charge_in_the_clean_stack": 1.38}], "new_bonds_angstrom": {"N131–Si149": 1.89}, "largest_move_of_a_host_atom_angstrom": {"within 5 Å": 0.8, "beyond": 0.16}, "included_correction_for_periodic_images_eV": 0.1}], "passivated_in_HSE06": [{"charge": "0", "net_spin_moment_mu_B": 0, "atoms": [{"atom": "O237", "bonds_angstrom": {"H238": 0.958, "Si149": 1.617}, "bond_angles_degrees": [118.4], "iao_charge": -0.84}, {"atom": "H238", "bonds_angstrom": {"O237": 0.958}, "iao_charge": 0.42}, {"atom": "Si149", "bonds_angstrom": {"O197": 1.617, "O237": 1.617, "N126": 1.737, "N128": 1.765}, "bond_angles_degrees": [104.8, 105.6, 106.6, 107.5, 112.4, 120.1], "iao_charge": 1.67, "iao_charge_in_the_clean_stack": 1.38}], "new_bonds_angstrom": {"Si149–O237": 1.62, "O237–H238": 0.96}, "largest_move_of_a_host_atom_angstrom": {"within 5 Å": 0.11, "beyond": 0.03}, "included_correction_for_periodic_images_eV": 0.0, "near_atoms_angstrom": {"O237": [-0.08, -0.23, 0.41], "H238": [-0.97, 0.1, 0.28], "Si149": [1.04, 0.12, -0.7], "O197": [0.25, 0.08, -2.11], "N126": [1.68, 1.73, -0.51], "N128": [2.38, -0.99, -0.4], "O215": [-0.7, 2.78, 0.28], "O196": [2.02, -0.24, 2.07], "O190": [-0.49, 0.51, 2.9], "Si175": [0.9, 2.8, 0.55], "Si161": [1.09, 0.86, 2.8], "O223": [-2.68, 1.72, -0.93], "O218": [1.18, 2.31, 2.08], "Si179": [2.9, -1.28, 1.21], "Si160": [-1.69, 3.02, -0.97], "Si111": [-0.31, -0.14, -3.64], "O205": [-0.07, -2.99, -2.2], "Si165": [3.27, 2.0, -1.11], "Si178": [3.59, -0.92, -1.58], "N131": [3.64, 0.7, -2.12], "N136": [3.18, -1.51, -3.11]}}], "hydrogen's_vibrations_in_r²SCAN": {"charge": "0", "stretches_with_only_that_bond's_atoms_moving_per_cm": [{"bond": "O237–H238", "length_angstrom": 0.96, "with_H": {"harmonic": 3846, "anharmonic_fundamental": 3680}, "with_D": {"harmonic": 2800, "anharmonic_fundamental": 2711}}]}, "run_times": ["r²SCAN relaxation in our DFT code, 10 runs (235 to 237 atoms): 57 to 162 s each on 16 vCPUs (AMD EPYC, Intel Xeon, Intel Xeon 6975P-C).", "search of the defect's forms with the learned potential PET-MAD, 3 runs (235 to 237 atoms): 239 to 380 s each on 16 vCPUs (AMD EPYC, Intel Xeon).", "r²SCAN single point with a search for lower states in our DFT code, 5 runs (235 to 237 atoms): 83 to 188 s each on 16 vCPUs (AMD EPYC, Intel Xeon 6975P-C).", "r²SCAN rough single points on the proposed forms in our DFT code, 3 runs (235 to 237 atoms): 86 to 172 s each on 16 vCPUs (AMD EPYC, AMD EPYC 9755, Intel Xeon 6975P-C).", "HSE06 relaxation in our DFT code, 4 runs (235 to 237 atoms): 187 to 545 s each on 16 vCPUs (AMD EPYC, AMD EPYC 9755).", "HSE06 single point with a search for lower states in our DFT code, 4 runs (235 to 236 atoms): 28 to 40 s each on one H200.", "HSE06 relaxation in our DFT code (235 atoms): 16 s on one H200.", "HISS single point with a search for lower states in our DFT code, 4 runs (235 to 236 atoms): 48 to 57 s each on one H200.", "TASK single point with a search for lower states in our DFT code, 4 runs (235 to 236 atoms): 86 to 137 s each on 16 vCPUs (AMD EPYC).", "relaxations with a learned potential, and not DFT, 2 runs (237 atoms): 9 to 12 s each on one shared H100.", "HSE06 single point with a search for lower states in our DFT code (237 atoms): 1,316 s on 32 vCPUs (Intel Xeon).", "HISS single point with a search for lower states in our DFT code (237 atoms): 459 s on 32 vCPUs (Intel Xeon).", "r²SCAN displacements of hydrogen in our DFT code (237 atoms): 270 s on 16 vCPUs (Intel Xeon)."]}